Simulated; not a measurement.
{"formula": "MoMnB2", "space_group": "Amm2", "property": "relaxed structure and formation energy", "method": {"name": "r²SCAN", "program": "dft", "known_error": "On magnetic metals in our tests, it missed measured formation enthalpies by 0.08 eV per atom and volumes by 2% on average. Its competing phases and elements may have used one too. Put on one zero, their energies agreed within 0.13 meV per atom in nine of ten, but about one magnetic run in fifty ended in another state."}, "notes": ["A learned potential took the relaxation's first steps, and DFT finished it. No distortion of lower symmetry was looked for, except any that an order of spins or orbitals brings, so the crystal may be unstable against one.", "The hull is built from a list of measured and predicted phases of these elements, in the same method. Most of those were relaxed by a learned potential and then loosely by DFT, which in a few left the potential's cell as it was.", "In our tests the cohesive energies of 22 transition metals missed by 0.4 eV per atom on average, and a compound carries its elements' errors in proportion.", "The states at the Fermi level are averaged over about 0.1 eV.", "A label such as B1 counts that element's sites, in the structure's order.", "The formation energy is relative to bcc Mo, antiferromagnetic δ-Mn (lower in r²SCAN than its usual form) and α-rhombohedral B.", "Our list of phases has no other structure of this formula, so none was compared.", "r²SCAN can give a metal moments that are too large, or that the real one lacks, and can choose the wrong order."], "structure": {"cell": {"a": 3.019, "b": 3.123, "c": 8.115}, "sites": [["Mo", "2a", 0, 0, 0], ["Mn", "2b", 0.5, 0, 0.2873], ["B", "2a", 0, 0, 0.7113], ["B", "2b", 0.5, 0, 0.5855]], "relaxed_in": "r²SCAN", "before_relaxation": {"source": "a calculated one, made by putting other elements into a structure from the Materials Project or the Crystallography Open Database and relaxing it with the learned potential PET-OMat", "space_group": "Amm2", "cell": {"a": 3.012, "b": 3.105, "c": 8.102}, "sites": [["Mo", "2a", 0, 0, 0], ["Mn", "2b", 0.5, 0, 0.2845], ["B", "2a", 0, 0, 0.7139], ["B", "2b", 0.5, 0, 0.5882]]}}, "values": {"formation_energy_eV_per_atom": -0.489, "energy_above_hull_meV_per_atom": 8, "cohesive_energy_eV_per_atom": 5.8, "band_gap_eV": 0.0, "states_at_fermi_level_per_eV_per_atom": 0.22, "unenhanced_sommerfeld_coefficient_mJ_per_K2_per_mol_of_atoms": 0.52, "density_g_per_cm3": 7.49, "volume_Å3_per_atom": 9.57, "magnetic_order": "antiferromagnetic", "kind_of_order_is_decided_in_this_method": true, "net_moment_μB_per_formula_unit": 0.0, "dimensions_of_bonding": 3, "is_polar": true, "nearest_neighbours_Å": {"B–B": 1.82, "Mn–B": 2.26, "Mo–B": 2.28}, "neighbours": {"Mo": "7 B (4 at 2.28, 2 at 2.32 and 1 at 2.34 Å), 6 Mn (4 at 2.77 and 2 at 2.78 Å) and 4 Mo (2 at 3.02 and 2 at 3.12 Å)", "Mn": "7 B (6 at 2.26 and 1 at 2.42 Å), 6 Mo (4 at 2.77 and 2 at 2.78 Å) and 2 Mn at 3.02 Å", "B1": "2 B at 1.82 Å (112° apart), 4 Mn at 2.26 Å and 3 Mo (2 at 2.32 and 1 at 2.34 Å)", "B2": "2 B at 1.82 Å (112° apart), 3 Mn (2 at 2.26 and 1 at 2.42 Å) and 4 Mo at 2.28 Å"}, "lowest_mixture_of_other_formulas": [{"formula": "MnB", "space_group": "Pnma", "share_of_atoms": 0.5, "formation_energy_eV_per_atom": -0.468, "structure_is_from": "the Materials Project"}, {"formula": "MoB", "space_group": "I4_1/amd", "share_of_atoms": 0.5, "formation_energy_eV_per_atom": -0.525, "structure_is_from": "the Materials Project"}], "energy_above_that_mixture_meV_per_atom": 8}, "notes_on_the_results": {"notes": ["It has no gap, as the valence and conduction bands overlap, by at least 0.48 eV."]}, "run_times": {"relaxation_and_ground_state": ["The learned potential PET-OMat, first guess at the structure, which DFT may not use (4 atoms): 10 s on 4 vCPUs (AMD EPYC).", "r²SCAN single point, 12 runs: from 7 s (4 atoms, 1,200 k-points, light settings) to 23 s (8 atoms, 600 k-points, spin-polarised, light settings) on 4 vCPUs (AMD EPYC), summing to 2.9 min.", "r²SCAN single point, 6 runs (spin-polarised): from 10 s (8 atoms, 486 k-points, light settings) to 15 s (8 atoms, 1,152 k-points) on 16 vCPUs (AMD EPYC), summing to 71 s.", "r²SCAN relaxation, 5 runs (spin-polarised): from 12 s (8 atoms, 480 k-points, 5 steps) to 32 s (16 atoms, 288 k-points, 5 steps) on 16 vCPUs (AMD EPYC), summing to 1.7 min.", "r²SCAN single point with band energies, 5 runs (8 atoms, 1,152 k-points, spin-polarised): from 11 s (bands at 19 k-points) to 34 s (bands at 782 k-points) on 16 vCPUs (AMD EPYC), summing to 1.9 min.", "Together these used 88 vCPU-minutes."]}}